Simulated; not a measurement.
{"formula": "Na4Au2SbAs", "space_group": "Amm2", "property": "refractive index and optical absorption", "method": {"name": "r²SCAN by independent particles, moved to HSE06's gap, without excitons, local fields, phonons or spin–orbit coupling", "program": "dft", "known_error": "In our tests on 54 crystals with direct gaps over 1.2 eV, it missed the refractive index measured below the gap by 3% on average, while Abbe numbers were about a quarter too high, and absorption near the edge was often only half the measured."}, "notes": ["If p, d or f levels of Au and Sb form a band edge, spin–orbit coupling mixes them, which can brighten a weak or forbidden transition, though not one that parity forbids, and can shrink the spread between polarisations.", "Coordinates of k are in the reciprocal axes of the conventional cell.", "The remaining notes are on the crystal's structure and ground state.", "With spin–orbit coupling a gap in r²SCAN is usually too narrow, so it needn't be nearer the real one than the gap without."], "caution": "Some of these results are doubtful; see the notes after them.", "structure": {"cell": {"a": 5.787, "b": 9.046, "c": 7.357}, "sites": [["Na", "4d", 0, 0.1744, 0], ["Na", "4e", 0.5, 0.184, 0.3133], ["Au", "4c", 0.2514, 0, 0.677], ["Sb", "2a", 0, 0, 0.3714], ["As", "2b", 0.5, 0, 0.9565]], "relaxed_in": "r²SCAN", "starting_structure": "a calculated one from the Open Quantum Materials Database"}, "values": {"refractive_index_at_long_wavelengths": 3.6, "electronic_permittivity": 12.9, "refractive_index_at_589_nm": 3.53, "refractive_index_at_589_nm_by_polarisation": {"along a": 2.56, "along b": 3.09, "along c": 4.75}, "birefringence_at_long_wavelengths": 1.605, "birefringence_at_589_nm": 2.187, "abbe_number": null, "onset_of_direct_absorption_at_1_per_μm_eV": 1.03, "onset_above_band_gap_eV": 0.28, "onset_of_direct_absorption_at_10_per_μm_eV": 1.2, "direct_absorption_at_589_nm_per_μm": 22, "efficiency_of_an_ideal_solar_cell_0.5_μm_thick_by_direct_absorption_percent": 21.7}, "ground_state": {"method": "r²SCAN", "program": "dft", "energy_above_hull_meV_per_atom": 5, "magnetic_order": "none"}, "notes_on_the_results": {"notes": ["Every transition is moved up by 0.16 eV, which makes the least direct gap 0.76 eV, as in HSE06. That is also its band gap, to within 0.02 eV.", "The transition across r²SCAN's least direct gap, at the zone-boundary point k = (0, 1, 0), is weak: its Kane energy 2|p|²/m is 0.74 eV, as a mean over polarisations (0.00 along a, 2.2 along b and 0.00 along c). The first transition at that point whose mean Kane energy is 1 eV or more lies 0.36 eV higher.", "Some polarisation reaches 1 per μm at 0.79 eV, and at 1.42 eV all of them do, a spread of 0.63 eV. By axis, it is first reached at 1.03 eV along a, 0.79 eV along b and 1.42 eV along c.", "Up to 8 eV, the mean ε₂, smoothed by 0.1 eV, has peaks of 16 at 1.4 eV and 14 at 3.1 eV.", "Light of 589 nm lies above the direct gap, so the index there is the real part of a complex one, which we haven't tested and which can change fast with the wavelength. The mean index rises by 0.3378 from 656 to 486 nm, for an Abbe number of 7.5, which doesn't count, since the crystal absorbs at or near those wavelengths.", "Sunlight (AM1.5G) offers 57.4 mA/cm² above the band gap of 0.75 eV, of which a film 500 nm thick on a mirror, with no reflection at its front, absorbs 50.1. With only the radiative loss of a perfect absorber with that gap, a film's efficiency would be 21.7%.", "Spin–orbit coupling, which is left out, narrows the least direct gap by 0.10 eV, and may move the onsets by as much.", "The onsets share the error of HSE06's gap. In our tests on 27 semiconductors to which it gave under 1 eV, HSE06 missed the measured gap by 0.2 eV on average.", "The remaining notes are on the crystal's structure and ground state.", "Without spin–orbit coupling, a narrow gap in r²SCAN of a compound of Sb, Te, Hg or Tl can be too wide as well as too narrow."]}, "run_times": {"this_property": ["HSE06 single point with band energies (8 atoms, 105 k-points, bands at 6 k-points): 17 s on 16 vCPUs (AMD EPYC).", "r²SCAN single point with independent-particle optics (8 atoms, 160 k-points, 80-point k-mesh for the optics, 88 bands, k·p interpolation between the k-points): 58 s on 4 vCPUs (Intel Xeon).", "r²SCAN single point with independent-particle optics (8 atoms, 160 k-points, 1 k-point for the optics, 13 empty bands): 28 s on 4 vCPUs (Intel Xeon).", "Together these used 10 vCPU-minutes."]}}